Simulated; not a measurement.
{"formula": "Ba3Al3As5", "space_group": "R-3c", "property": "point defect", "of": {"defect": "K on Ba's site", "site": ["Ba", "12c", 0, 0, 0.1017]}, "method": {"name": "r²SCAN+rVV10 supercell at one k-point, searched from several starting structures in PBEsol, corrected for its size, and set against HSE06's band edges", "program": "VASP 6.6.1, with our DFT code for the band edges and the permittivity, and pydefect 0.10.1 for the correction", "known_error": "Twenty-four acceptors' levels were 0.26 eV from measured ones on average, and mostly too deep; formation energies were 0.5 eV off for Schottky and Frenkel pairs, nearly all in halides, and a like calculation of neutral oxygen vacancies was 0.8 eV off."}, "notes": ["The remaining notes are on the crystal's structure and ground state.", "The gap in r²SCAN+rVV10 is typically 20 to 30% too narrow, by our tests."], "caution": "Some of these results are doubtful; see the notes after them.", "structure": {"cell": {"a": 14.969, "c": 29.713}, "sites": [["Ba", "6a", 0, 0, 0.25], ["Ba", "12c", 0, 0, 0.1017], ["Ba", "36f", 0.0243, 0.472, 0.3272], ["Al", "18e", 0.271, 0, 0.25], ["Al", "36f", 0.0315, 0.4767, 0.0489], ["As", "18e", 0.6306, 0, 0.25], ["As", "36f", 0.0393, 0.2237, 0.9313], ["As", "36f", 0.0633, 0.1988, 0.3117]], "relaxed_in": "r²SCAN+rVV10", "starting_structure": "a measured one from the Crystallography Open Database"}, "values": {"host_band_gap_eV": 1.95, "stable_charges": [0, -1], "transition_levels": [{"charges": "0/-1", "above_valence_band_eV": 0.11, "below_conduction_band_eV": 1.84, "kind": "probably a shallow acceptor"}], "formation_energy_with_fermi_level_at_valence_band_top_eV": {"0": 0.37, "-1": 0.48}, "formation_energy_with_fermi_level_in_mid_gap_eV": -0.5, "growth_for_these_energies": {"favours_the_defect": "most", "chemical_potentials_from_elements_at_0_K_eV": {"K": -1.05, "Ba": -2.65}, "in_equilibrium_with": ["solid AlAs from the Materials Project", "solid K₃As₇ from the Materials Project", "solid K₃Al₂As₃ from the Materials Project"]}, "unpaired_electrons": {"0": 1, "-1": 0}}, "ground_state": {"method": "r²SCAN+rVV10", "program": "our DFT code", "energy_above_hull_meV_per_atom": 0, "magnetic_order": "none"}, "notes_on_the_results": {"notes": ["Charges from +1 to −1 were calculated, in a supercell of 66 atoms whose images lie 13.1 Å apart. There, at one mean-value k-point, away from Γ, VASP relaxed eleven defect structures with PBEsol, and then, with r²SCAN+rVV10, the best at each charge that the defect held. A relaxation stops, often at its first step in the second functional, once it is predicted to gain under 4 meV more in the first or 8 meV in the second, and that gain is counted. One that runs out of steps may have up to 50 meV left. The size correction (after Kumagai and Oba) uses a static permittivity of 16.1. Of three sites it is on the one that is lowest at a charge of −1, by 0.10 and 0.44 eV in PBEsol. Its other charges were started only there, and on another site its levels may differ.", "Aligned by the mean electrostatic potential, HSE06's valence-band top lies 0.22 eV below r²SCAN+rVV10's, and its conduction-band bottom 0.13 eV above r²SCAN+rVV10's, whose gap is 1.60 eV with the supercell's settings. Unless it is said below, a deep level stays put while those edges move, so its depth changes by that edge's shift.", "At a charge of 0 the hole has a wide orbital made of the band's own states, so that hole's energy is counted from the valence-band top, and moves with it from r²SCAN to HSE06.", "At a charge of −1, it has 6 As at 3.25 to 3.86 Å, where Ba had 6 As at 3.25 to 3.68 Å. At a charge of 0, with one unpaired electron, it has 6 As at 3.27 to 3.92 Å, where Ba had 6 As at 3.25 to 3.68 Å.", "With the Fermi level at the valence-band top, the formation energy is 0.47 eV at a charge of +1. By these runs that charge is never stable, and in a larger cell the defect may not keep it.", "With the Fermi level less than 1.47 eV below the conduction-band bottom its energy is below zero, so it would form until it had pushed the Fermi level back.", "The level (0/−1) is probably shallow, since nearly all of its depth is the correction for the cell's size. Only the nearest neighbours are listed, so longer bonds may be left out."]}, "run_times": {"this_property": ["Our DFT code, r²SCAN single point, 2 runs (66 atoms): 17 s (9 k-points) and 25 s (3×3×3 k-mesh) on 16 vCPUs (AMD EPYC).", "Our DFT code, r²SCAN single point with band energies, 3 runs (66 atoms): from 31 s (16 k-points, bands at 4 k-points) to 75 s (9 k-points, bands at 25 k-points) on 16 vCPUs (AMD EPYC), summing to 2.9 min.", "Our DFT code, HSE06 single point (66 atoms, 4 k-points): 9.6 min on 32 vCPUs (AMD EPYC).", "Our DFT code, r²SCAN DFPT Γ-point phonons, permittivity and Born charges with their ground state (66 atoms, 2×2×2 k-mesh, further k-points of its own for the field's response): 7.6 min on 16 vCPUs (AMD EPYC).", "pydefect, finite-size charge corrections, 11 runs: 3 to 5 s each on 4 vCPUs (Intel Xeon), summing to 43 s.", "Its runs, timed or not, include those on the perfect crystal, and any on an element, but not those behind its hull of competing phases."]}}